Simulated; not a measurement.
{"formula": "FeCo3", "space_group": "Pmma", "property": "magnetic ground state among collinear orders", "method": {"name": "r²SCAN", "program": "dft", "known_error": "On metals of V to Ni other than oxides and halides in our tests, it told rightly whether a magnet has a net moment or is an antiferromagnet in 82 of 96, made strong magnets' net moments 14% too large on average, and gave moments to 13 of 22 that have no magnetic order. Its competing phases and elements may have used any of our builds. Put on one zero, their energies agreed within 0.13 meV per atom in nine of ten, but about one magnetic run in fifty ended in another state."}, "notes": ["The moments are spins alone, and a site's is that within a sphere whose radius is about 0.4 of its atom's shortest bond.", "A label such as Co1 counts that element's sites, in the structure's order.", "Moments that are too large can reverse the polarisation's sign, as they do in iron.", "r²SCAN puts the magnetic metals Cr, Fe and Co too low in energy beside many of their compounds, so one that has been made can seem unstable, most of all where that element is among its competing phases.", "In our tests r²SCAN made most magnetic metals' net moments too large, a few by over half. A weak moment can be several times too large, and even a large one may not be real."], "caution": "Some of these results are doubtful; see the notes after them.", "values": {"magnetic_order": "ferromagnetic", "kind_of_order_is_decided_in_this_method": true, "net_moment_μB_per_formula_unit": 8.58, "magnetisation_T": 2.24, "site_moments_μB": {"Fe": 2.94, "Co1": 2.02, "Co2": 2.08, "Co3": 2.01}, "spin_polarisation_at_fermi_level_percent": -65, "list_of_orders": [{"order": "parallel spins", "energy_meV_per_magnetic_atom": 0}, {"order": "spins opposed in all of the Co2–Co2 pairs at 2.42 Å, none of the Co1–Fe pairs at 2.42 Å, none of the Co3–Fe pairs at 2.44 Å, none of the Co1–Co2 pairs at 2.44 Å and none of the Co3–Co3 pairs at 2.45 Å", "energy_meV_per_magnetic_atom": 89}, {"order": "spins opposed in none of the Co2–Co2 pairs at 2.42 Å, none of the Co1–Fe pairs at 2.42 Å, none of the Co3–Fe pairs at 2.44 Å, none of the Co1–Co2 pairs at 2.44 Å and all of the Co3–Co3 pairs at 2.45 Å", "energy_meV_per_magnetic_atom": 116}, {"order": "Co opposed to Fe (spins opposed in none of the Co2–Co2 pairs at 2.42 Å, all of the Co1–Fe pairs at 2.42 Å, all of the Co3–Fe pairs at 2.44 Å, none of the Co1–Co2 pairs at 2.44 Å and none of the Co3–Co3 pairs at 2.45 Å)", "energy_meV_per_magnetic_atom": 345}]}, "structure": {"cell": {"a": 2.812, "b": 3.983, "c": 7.985}, "sites": [["Fe", "2e", 0.25, 0, 0.128], ["Co", "2e", 0.25, 0, 0.626], ["Co", "2f", 0.25, 0.5, 0.3769], ["Co", "2f", 0.25, 0.5, 0.8744]], "relaxed_in": "r²SCAN", "starting_structure": "a calculated one from the Alexandria database"}, "ground_state": {"method": "r²SCAN", "program": "dft", "energy_above_hull_meV_per_atom": 30}, "notes_on_the_results": {"notes": ["By their coarse meshes of k-points, the list's energies can be several meV off.", "The polarisation is averaged over about 0.1 eV, and is negative since it favours the minority spin.", "This is the lowest state found from 42 collinear starts. The list's distances and energies, per Fe or Co atom, are from rougher runs with fewer k-points, on the structure relaxed from parallel spins. With the two compared states relaxed and with the full k-points, the best other state lies 79 meV per Fe or Co atom higher. The list leaves out further states, from +207 up."]}}